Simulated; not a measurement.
{"formula": "PdGeTeO6", "space_group": "P-31c", "property": "orbital make-up of the electronic states", "method": {"name": "r²SCAN, with Löwdin's projections of the states", "program": "our DFT code", "known_error": "In our tests on 61 crystals, our DFT code and VASP agreed within 0.05 eV on a centre and 1 point on a share nine times in ten, but another choice of orbitals often changes a share by 10 to 60% of itself, and typically moves a centre by 0.1 eV, or by 0.3 for an early metal's d and 0.7 for a metal's p."}, "notes": ["Our DFT code projects the states on free atoms' orbitals, made orthogonal by Löwdin's method, and our own script averages over energy, so counts and shares are approximate.", "A shell's centre is the mean energy of the middle 80% of its filled states, over all its element's atoms, and its marks are the means around their 10% and 90% points. Its count includes its share of the bonds, so a formally empty shell has one too.", "What a shell has below the lowest energy that is counted, as in the 2s bands of N, O and F, is left out, so its count can be short.", "Energies are from the valence-band top, and states are counted down to −12 eV, or −17 for Ge 4s and Te 5s. A shell may have gaps between its marks, so its centre is a mean and needn't be a level. Weight in a distant band can pull a mark far out, and the centre too.", "The shares of the highest filled and the lowest empty state are means over any states that are degenerate with them. Those within 0.3 eV can differ, since a flatter band nearby can outweigh that state.", "The rest of the states lies in shells that aren't named, such as most elements' outer s, or in no orbital, as between the atoms. Most metals' empty p shells aren't projected on, so their neighbours' counts and shares take in part of that weight.", "These states are calculated without spin–orbit coupling, which would split Te 5p.", "The remaining notes are on the crystal's structure and ground state.", "r²SCAN can choose the wrong magnetic order, or give one to a crystal that really has none."], "caution": "The crystal's structure or ground state is in some doubt; see the notes after the results.", "structure": {"cell": {"a": 5.045, "c": 9.335}, "sites": [["Pd", "2b", 0, 0, 0], ["Ge", "2c", "1/3", "2/3", 0.25], ["Te", "2d", "2/3", "1/3", 0.25], ["O", "12i", 0.0051, 0.3689, 0.1381]], "relaxed_in": "r²SCAN", "starting_structure": "a calculated one from the Alexandria database"}, "values": {"filled_shells": {"Pd 4d": {"electrons_per_atom": 8.4, "centre_eV": -1.71, "lower_mark_eV": -4.5, "upper_mark_eV": -0.3}, "Ge 4s": {"electrons_per_atom": 0.6, "centre_eV": -8.42, "lower_mark_eV": -10.9, "upper_mark_eV": -6.8}, "Ge 4p": {"electrons_per_atom": 0.9, "centre_eV": -5.42, "lower_mark_eV": -6.9, "upper_mark_eV": -3.2}, "Te 5s": {"electrons_per_atom": 0.8, "centre_eV": -10.45, "lower_mark_eV": -11.1, "upper_mark_eV": -7.9}, "Te 5p": {"electrons_per_atom": 1.3, "centre_eV": -6.18, "lower_mark_eV": -7.0, "upper_mark_eV": -3.7}, "O 2p": {"electrons_per_atom": 5.0, "centre_eV": -3.53, "lower_mark_eV": -7.1, "upper_mark_eV": -1.1}}, "shares_within_0.3_eV_of_the_valence_band_top_percent": {"Pd 4d": 47, "O 2p": 46, "the rest": 6}, "shares_within_0.3_eV_of_the_conduction_band_bottom_percent": {"Pd 4d": 67, "O 2p": 22, "Te 5s": 1, "Te 5p": 1, "the rest": 7}, "shares_of_the_highest_filled_state_percent": {"O 2p": 49, "Pd 4d": 45, "the rest": 5}, "shares_of_the_lowest_empty_state_percent": {"Pd 4d": 65, "O 2p": 19, "Te 5s": 3, "Ge 4s": 1, "Te 5p": 1, "Ge 4p": 1, "the rest": 10}}, "ground_state": {"method": "r²SCAN", "program": "our DFT code", "energy_above_hull_meV_per_atom": 30, "magnetic_order": "antiferromagnetic"}, "notes_on_the_results": {"notes": ["The remaining notes are on the crystal's structure and ground state.", "Without a U, the gap in r²SCAN of a compound with moments on an open d shell can be several times too narrow."]}, "run_times": {"this_property": ["Our DFT code, r²SCAN single point with density of states (18 atoms, 108 k-points, 1,014-point k-mesh for the density of states, spin-polarised): 45 s on 16 vCPUs (AMD EPYC)."]}}